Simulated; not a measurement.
{"series": "Scattering at the faces of HfAl (CrB type), flat and bare", "what_changes": "the face", "about": "These values are gathered from the members' own records, and the series may have further members that aren't given here. A pair of members is compared in the methods that have both. The methods disagree on it if two put it in opposite orders, each by more than any stated margin, and it's otherwise too close to tell if one is within that margin. Signs are counted likewise. A percentage is null where the mean size is within the margin. Agreement between methods doesn't show that they're right.", "quantities": [{"quantity": "drift_lost", "methods_and_checks": ["Plane-wave PAW DFT in the DFT code gave the probabilities with which the face reflects each Bloch state at the Fermi level of a half-infinite crystal into each other one. Boltzmann's equation then gave what that costs a current along the face, with the crystal's own band velocities and one mean free path for all states. Nothing is fitted. Each face is flat, and was relaxed in r²SCAN in its smallest repeat. All methods share those structures. Faces and their endings were chosen by their geometry, and not by their energies. drift_lost is 0 for a face that keeps every electron's velocity along it, and 1 for a diffuse one, and it passes 1 where electrons are turned back. One minus it is the specularity that gives a thick film the same resistivity under Fuchs' boundary condition on this crystal's own Fermi surface. That isn't the one that the free-electron formula would fit, nor the share that keeps its wavevector. The added resistivity times the thickness is for one such face on a film that is much thicker than the mean free path, and doesn't depend on that path. Both are means over the current's directions in the face, unless one is named. A point defect's cross-section is the rise in drift_lost over the flat bare face's, times the area for each defect. The atoms are frozen. Left out are roughness on scales beyond the cell, any conduction by surface states or by a covering layer itself, collisions while an electron lingers at the face, and a thin film's own quantised bands. This method missed its lab check. The main method differed from 14 measured rises in resistivity of thin single-crystal films, of 6 elemental metals, by a factor of 1.8 on average (all too low), with a guessed roughness or cover and the other face diffuse. In the one magnet it was over fourfold too low. It differed from 12 measured effects of covering or roughening a face by a factor of 2.0 on average, and on differences between one metal's covers did hardly better than predicting none. Nearly all of those measurements are from one laboratory. No compound has a firm check. Earlier calculations of scattering at faces missed too. For adsorbates in eight small cells, a cutoff of 570 eV, a thicker slab and a denser self-consistent mesh each moved drift_lost by at most 1.5%, four times the summed k-points by at most 3% (but one bare face's by 7%), and a deeper and finer relaxation by at most 6%. Cells 1.5 times as wide moved it by at most 3% for four rough faces and by +13% for an oxidised one, and raised four lone adsorbates' cross-sections by 0 to 23%. A smearing of 0.2 eV can itself change a face's reflections. Quantum wave packets, in tight-binding models fitted to DFT, were run on wide unrelaxed films 4 to 10 nm thick, with a lifetime of 15 fs. Their rise over the bulk's resistivity was the following multiple of this model's for the same finite film: 1.07 to 1.4 for rough Cu(111) and Cu(100), 1.4 to 1.6 for rough Rh(111), 1.6 to 2.4 for rough Mo(100), 0.8 to 0.9 for flat Cu(111), 1.2 to 1.3 for flat Rh(111), and 1.6 to 1.9 for flat Mo(100). On flat Cu(100) they gave a rise of 2 to 4%, where this model gives under 0.5%."], "members": [{"member": "HfAl(010), ending in Hf that lies 1.00 Å above the next layer, of Al", "note": "Its values are averaged over the thermal window at 300 K, and aren't the Fermi level's alone. With one lifetime in place of one path, its drift_lost in r²SCAN is 0.08.", "r²SCAN": 0.078, "PBEsol": 0.083, "LAK": 0.08, "PBEsol+SOC": 0.072}, {"member": "HfAl(001)", "note": "Its values are averaged over the thermal window at 300 K, and aren't the Fermi level's alone. With one lifetime in place of one path, its drift_lost in r²SCAN is 0.06.", "r²SCAN": 0.052, "PBEsol": 0.058, "LAK": 0.05, "PBEsol+SOC": 0.06}], "agreement": {"margin": 0.02, "all methods": {"on_each_member's_sign": {"agree": 2, "disagree": 0}, "on_each_pair's_order": {"agree": 0, "disagree": 0, "too_close_to_tell": 1}}, "PBEsol against r²SCAN": {"on_each_member's_sign": {"agree": 2, "disagree": 0}, "on_each_pair's_order": {"agree": 1, "disagree": 0}, "mean_difference": 0.0055, "mean_absolute_difference_as_percent_of_the_mean_size": 8.5, "mean_absolute_difference_in_changes_between_members_as_percent_of_their_mean_size": 3.8}, "LAK against r²SCAN": {"on_each_member's_sign": {"agree": 2, "disagree": 0}, "on_each_pair's_order": {"agree": 1, "disagree": 0}, "mean_difference": 0.0, "mean_absolute_difference_as_percent_of_the_mean_size": 3.1, "mean_absolute_difference_in_changes_between_members_as_percent_of_their_mean_size": 15.4}, "PBEsol+SOC against r²SCAN": {"on_each_member's_sign": {"agree": 2, "disagree": 0}, "on_each_pair's_order": {"agree": 0, "disagree": 0, "too_close_to_tell": 1}, "mean_difference": 0.001, "mean_absolute_difference_as_percent_of_the_mean_size": 10.8, "mean_absolute_difference_in_changes_between_members_as_percent_of_their_mean_size": 53.8}}}, {"quantity": "one face's added resistivity times the film's thickness, in µΩ cm nm", "methods_and_checks": ["Plane-wave PAW DFT in the DFT code gave the probabilities with which the face reflects each Bloch state at the Fermi level of a half-infinite crystal into each other one. Boltzmann's equation then gave what that costs a current along the face, with the crystal's own band velocities and one mean free path for all states. Nothing is fitted. Each face is flat, and was relaxed in r²SCAN in its smallest repeat. All methods share those structures. Faces and their endings were chosen by their geometry, and not by their energies. drift_lost is 0 for a face that keeps every electron's velocity along it, and 1 for a diffuse one, and it passes 1 where electrons are turned back. One minus it is the specularity that gives a thick film the same resistivity under Fuchs' boundary condition on this crystal's own Fermi surface. That isn't the one that the free-electron formula would fit, nor the share that keeps its wavevector. The added resistivity times the thickness is for one such face on a film that is much thicker than the mean free path, and doesn't depend on that path. Both are means over the current's directions in the face, unless one is named. A point defect's cross-section is the rise in drift_lost over the flat bare face's, times the area for each defect. The atoms are frozen. Left out are roughness on scales beyond the cell, any conduction by surface states or by a covering layer itself, collisions while an electron lingers at the face, and a thin film's own quantised bands. This method missed its lab check. The main method differed from 14 measured rises in resistivity of thin single-crystal films, of 6 elemental metals, by a factor of 1.8 on average (all too low), with a guessed roughness or cover and the other face diffuse. In the one magnet it was over fourfold too low. It differed from 12 measured effects of covering or roughening a face by a factor of 2.0 on average, and on differences between one metal's covers did hardly better than predicting none. Nearly all of those measurements are from one laboratory. No compound has a firm check. Earlier calculations of scattering at faces missed too. For adsorbates in eight small cells, a cutoff of 570 eV, a thicker slab and a denser self-consistent mesh each moved drift_lost by at most 1.5%, four times the summed k-points by at most 3% (but one bare face's by 7%), and a deeper and finer relaxation by at most 6%. Cells 1.5 times as wide moved it by at most 3% for four rough faces and by +13% for an oxidised one, and raised four lone adsorbates' cross-sections by 0 to 23%. A smearing of 0.2 eV can itself change a face's reflections. Quantum wave packets, in tight-binding models fitted to DFT, were run on wide unrelaxed films 4 to 10 nm thick, with a lifetime of 15 fs. Their rise over the bulk's resistivity was the following multiple of this model's for the same finite film: 1.07 to 1.4 for rough Cu(111) and Cu(100), 1.4 to 1.6 for rough Rh(111), 1.6 to 2.4 for rough Mo(100), 0.8 to 0.9 for flat Cu(111), 1.2 to 1.3 for flat Rh(111), and 1.6 to 1.9 for flat Mo(100). On flat Cu(100) they gave a rise of 2 to 4%, where this model gives under 0.5%."], "members": [{"member": "HfAl(010), ending in Hf that lies 1.00 Å above the next layer, of Al", "note": "Its values are averaged over the thermal window at 300 K, and aren't the Fermi level's alone. With one lifetime in place of one path, its drift_lost in r²SCAN is 0.08.", "r²SCAN": 1.51, "PBEsol": 1.62, "LAK": 1.5, "PBEsol+SOC": 1.45}, {"member": "HfAl(001)", "note": "Its values are averaged over the thermal window at 300 K, and aren't the Fermi level's alone. With one lifetime in place of one path, its drift_lost in r²SCAN is 0.06.", "r²SCAN": 1.17, "PBEsol": 1.32, "LAK": 1.12, "PBEsol+SOC": 1.35}], "agreement": {"margin": 0.3, "all methods": {"on_each_member's_sign": {"agree": 2, "disagree": 0}, "on_each_pair's_order": {"agree": 0, "disagree": 0, "too_close_to_tell": 1}}, "PBEsol against r²SCAN": {"on_each_member's_sign": {"agree": 2, "disagree": 0}, "on_each_pair's_order": {"agree": 0, "disagree": 0, "too_close_to_tell": 1}, "mean_difference": 0.13, "mean_absolute_difference_as_percent_of_the_mean_size": 9.7, "mean_absolute_difference_in_changes_between_members_as_percent_of_their_mean_size": 11.8}, "LAK against r²SCAN": {"on_each_member's_sign": {"agree": 2, "disagree": 0}, "on_each_pair's_order": {"agree": 1, "disagree": 0}, "mean_difference": -0.03, "mean_absolute_difference_as_percent_of_the_mean_size": 2.2, "mean_absolute_difference_in_changes_between_members_as_percent_of_their_mean_size": 11.8}, "PBEsol+SOC against r²SCAN": {"on_each_member's_sign": {"agree": 2, "disagree": 0}, "on_each_pair's_order": {"agree": 0, "disagree": 0, "too_close_to_tell": 1}, "mean_difference": 0.06, "mean_absolute_difference_as_percent_of_the_mean_size": 9.0, "mean_absolute_difference_in_changes_between_members_as_percent_of_their_mean_size": 70.6}}}]}